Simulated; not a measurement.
{"formula": "Sb2(SO4)3", "space_group": "R-3c", "property": "Mössbauer parameters", "of": {"nucleus": "121Sb"}, "method": {"name": "r²SCAN", "program": "dft", "known_error": "In our tests its isomer shifts missed 16 measured ones by 0.5 mm/s on average, and its quadrupole couplings missed 83 measured ones of various elements, three of them Sb's, by 10% in the median."}, "notes": ["The parameters are for atoms at rest. Velocities are for the γ ray of 37.13 keV. The coupling is eQVzz, for the ground level's tabulated quadrupole moment Q of −543 mb (Stone, IAEA, INDC(NDS)-0833, 2021).", "The isomer shift is against InSb, from the density at the nucleus by a straight line that is fitted to the measured shifts of 16 sites. In our tests that line put InSb itself at +0.47 mm/s, and not at zero. How well it ranks similar crystals hasn't been tested.", "Spin–orbit coupling is left out, which can move the gradients at and beside Sb. In our tests it moved some heavy elements' by next to nothing, and Bi's in Bi₂Se₃ by over half.", "The remaining notes are on the crystal's structure and ground state.", "The gap in r²SCAN is typically 20 to 30% too narrow, by our tests.", "With spin–orbit coupling a gap in r²SCAN is usually too narrow, so it needn't be nearer the real one than the gap without."], "caution": "The crystal's structure or ground state is in some doubt; see the notes after the results.", "structure": {"cell": {"a": 9.269, "c": 20.336}, "sites": [["Sb", "12c", 0, 0, 0.1477], ["S", "18e", 0.3459, 0, 0.25], ["O", "36f", -0.0008, 0.2627, 0.3104], ["O", "36f", -0.0364, 0.1468, 0.9185]], "relaxed_in": "r²SCAN", "starting_structure": "a calculated one from the Materials Project"}, "values": {"sites": {"Sb": {"isomer_shift_mm_per_s": -7.56, "quadrupole_coupling_mm_per_s": 11.39, "Vzz_1e21_V_per_m2": -26.0, "asymmetry": 0, "Vzz_axis": "along c"}}}, "ground_state": {"method": "r²SCAN", "program": "dft", "energy_above_hull_meV_per_atom": 18, "magnetic_order": "none"}, "notes_on_the_results": {"notes": ["By Löwdin's projections, Sb's valence shell holds 1.80 s and 1.58 p electrons, of which the p orbital along the axis of Vzz holds 0.66 electrons, and the two across it 0.46 each on average. These counts move charge from anions to cations, so they compare only between sites with like neighbours, and to about 0.03 electron. In our tests such counts followed large changes of a gradient, but not always those of about 10%. In a few test crystals an s electron was worth about −19 mm/s of shift, and a p electron +1.", "The remaining notes are on the crystal's structure and ground state.", "The crystal's relaxation moved far from the starting structure.", "The crystal lies 18 meV per atom above another structure of this formula, one from OQMD in space group P2_1/c."]}, "run_times": {"this_property": ["r²SCAN single point with electric field gradients (34 atoms, 80 k-points): 10 s on 16 vCPUs (Intel Xeon).", "r²SCAN single point (34 atoms, 80 k-points): 7 s on 16 vCPUs (AMD EPYC).", "Together these used 4.5 vCPU-minutes."]}}